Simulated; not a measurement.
{"formula": "RbYbGaTe3", "space_group": "Cmcm", "property": "magnetic ground state among collinear orders", "method": {"name": "r²SCAN+rVV10", "program": "dft", "known_error": "On compounds of Ce, Yb and the actinides in our tests, it told rightly whether a magnet has a net moment or is an antiferromagnet in 29 of 41, and gave moments to 30 of 43 that have no magnetic order. Its competing phases and elements may have used any of our builds. Put on one zero, their energies agreed within 0.13 meV per atom in nine of ten, but about one magnetic run in fifty ended in another state."}, "notes": ["The moments are spins alone, and a site's is that within a sphere whose radius is about 0.4 of its atom's shortest bond.", "The values with spin–orbit coupling rest on a further run, with no atom moved and the spins started along c. All the others leave it out.", "r²SCAN binds trivalent Yb too weakly, by about 0.6 eV for each Yb atom beyond its usual error, and divalent YbCl₂ by 0.4, in our tests against measurement.", "r²SCAN+rVV10 can give a metal moments that are too large, or that the real one lacks, and can choose the wrong order."], "caution": "Some of these results are doubtful; see the notes after them.", "structure": {"cell": {"a": 4.493, "b": 15.853, "c": 11.762}, "sites": [["Rb", "4c", 0, 0.2532, 0.25], ["Yb", "4a", 0, 0, 0], ["Ga", "4c", 0, 0.5382, 0.25], ["Te", "4c", 0, 0.9376, 0.25], ["Te", "8f", 0, 0.3706, 0.5643]], "relaxed_in": "r²SCAN+rVV10", "starting_structure": "a calculated one from the Open Quantum Materials Database"}, "values": {"magnetic_order": "ferromagnetic", "kind_of_order_is_decided_in_this_method": false, "net_moment_μB_per_formula_unit": 0.22, "magnetisation_T": 0.012, "site_moments_μB": {"Yb": 0.22}, "spin_polarisation_at_fermi_level_percent": -85, "with_spin_orbit": {"sizes_of_spin_moments_μB": {"Yb": 0.15}, "net_spin_moment_μB_per_formula_unit": 0.16}, "without_it_on_the_same_k_points": {"sizes_of_spin_moments_μB": {"Yb": 0.21}, "net_spin_moment_μB_per_formula_unit": 0.2}, "list_of_orders": [{"order": "parallel spins", "energy_meV_per_magnetic_atom": 0}, {"order": "spins opposed in none of the Yb–Yb pairs at 4.49 Å, half at 5.88 Å and none at 8.24 Å", "energy_meV_per_magnetic_atom": 0.1}, {"order": "spins opposed in none of the Yb–Yb pairs at 4.49 Å, half at 5.88 Å and all at 8.24 Å", "energy_meV_per_magnetic_atom": 0.1}, {"order": "spins opposed in none of the Yb–Yb pairs at 4.49 Å, all at 5.88 Å and none at 8.24 Å", "energy_meV_per_magnetic_atom": 0.3}]}, "ground_state": {"method": "r²SCAN+rVV10", "program": "dft", "energy_above_hull_meV_per_atom": 31}, "notes_on_the_results": {"notes": ["By their coarse meshes of k-points, the list's energies can be several meV off.", "The polarisation is averaged over about 0.1 eV, and is negative since it favours the minority spin.", "The magnetic order is undecided, since the lowest states are too close to rank with confidence. The values are for one of them. The pairs that Te bridges at over 140° are Yb–Te–Yb at 5.88 Å (143°).", "This is the lowest state found from ten collinear starts. The list's distances and energies, per Yb, are from rougher runs with fewer k-points, on the structure relaxed from parallel spins. With the full k-points, and relaxed only where that promised a gain, the best other state of short period (spins opposed in none of the pairs at 4.49 Å, all at 5.88 Å and none at 8.24 Å) lies 0.2 meV per Yb higher. An order that turns over less often, as with two layers up and two down, or unevenly, as with one spin in four, lies closer to parallel spins, at +0.1 meV per Yb with the full k-points, but isn't counted as the best other state. The list leaves out further states, from +0.3 up.", "r²SCAN puts ytterbium's filled 4f states too high, which often closes a gap, and then makes its magnetic order and spin polarisation unreliable. In that functional the crystal's electrons nearly fill whole bands, so the real one may well be a semiconductor.", "Spin–orbit coupling takes the ground state's density of states at the Fermi level from 0.71 to 1.42 per eV per atom. So large a change may come from a sharp peak, and is then unreliable.", "Its moment on Yb probably comes from its 4f states lying too high, since divalent Yb has none."]}}